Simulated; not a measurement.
{"formula": "Ti2Se3", "space_group": "C2/c", "property": "plasma frequency and Fermi velocity", "method": {"name": "r²SCAN", "program": "The DFT code and BoltzTraP2 26.3.1", "known_error": "In our tests on 28 metals, its plasma frequencies missed the measured ones by 13% in the median and were mostly too high, most of all in the magnets Fe and FeSn, at 1.7 and 2.6 times the measured."}, "notes": ["BoltzTraP2 interpolated the bands from 424 irreducible k-points. The sums over the Fermi surface are at 300 K, without spin–orbit coupling. The plasma frequency is Drude's, unscreened. All electrons are taken to have one mean free path λ, which isn't calculated. Correlations that make electrons heavier are left out.", "These are the figures of the magnetic order that is given, and can change much with that order.", "The remaining notes are on the crystal's structure and ground state.", "Without a U, r²SCAN can turn an insulating sulfide or selenide with moments into a metal, as r²SCAN did GaV₄S₈ in our tests, though most such metals had no gap in HSE06 either.", "r²SCAN can give a metal moments that are too large, or that the real one lacks, and can choose the wrong order."], "caution": "The crystal's structure or ground state is in some doubt; see the notes after the results.", "values": {"plasma_frequency_eV": 1.48, "rms_fermi_velocity_1e5_m_per_s": 2.22, "resistivity_times_mean_free_path_1e-16_ohm_m2": 54.1, "lowest_plasma_frequency_eV": 1.18, "highest_plasma_frequency_eV": 1.77, "resistivity_times_mean_free_path_along_best_axis_1e-16_ohm_m2": 37.6, "resistivity_times_mean_free_path_along_worst_axis_1e-16_ohm_m2": 93.8}, "structure": {"cell": {"a": 6.369, "b": 10.889, "c": 6.245, "beta": 108.45}, "sites": [["Ti", "4e", 0, 0.2399, 0.25], ["Ti", "4e", 0, 0.928, 0.25], ["Se", "4c", 0.25, 0.25, 0], ["Se", "8f", 0.2412, 0.4178, 0.4987]], "relaxed_in": "r²SCAN", "starting_structure": "a calculated one from the Alexandria database"}, "ground_state": {"method": "r²SCAN", "program": "dft", "energy_above_hull_meV_per_atom": 85, "magnetic_order": "antiferromagnetic"}, "notes_on_the_results": {"notes": ["The plasma frequency is 1.77 eV at 5° from the normal to the ab plane, 1.43 at 5° from a and 1.18 along b, with a root mean square of 1.48. On their own k-mesh, these sums have 0.35 states per eV and atom at the Fermi level.", "The resistivity times λ is 37.6 × 10⁻¹⁶ Ω m² at 9° from the normal to the ab plane, 55.0 at 9° from a and 93.8 along b, with a harmonic mean of 54.1.", "The remaining notes are on the crystal's structure and ground state.", "The crystal lies 85 meV per atom above another structure of this formula, one from OQMD in space group P2_1/m."]}, "run_times": {"this_property": ["r²SCAN single point with band energies, 5 runs (20 atoms, 256 k-points, spin-polarised): from 57 s (bands at 72 k-points) to 5.0 min (bands at 320 k-points) on 16 vCPUs (Intel Xeon), summing to 14 min.", "BoltzTraP2, band interpolation and Boltzmann transport, 3 runs (20 atoms): from 5 s (20 bands, 72 irreducible k-points) to 6 s (18 bands, 424 irreducible k-points) on 4 vCPUs (AMD EPYC), summing to 17 s.", "Together these used 3.8 vCPU-hours."]}}